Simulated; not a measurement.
{"formula": "Rb", "space_group": "Fm-3m", "property": "optical response and colour of a metal", "method": {"name": "r²SCAN", "program": "dft", "known_error": "In our tests on 21 metals, its reflectance near 633 nm missed the measured one by 4 percentage points in the median, but by 19 to 28 in copper, TiN and AuAl₂, and in an earlier test by 38 in VN."}, "notes": ["The spectrum is that of independent particles, without local fields or spin–orbit coupling. The free electrons' damping isn't calculated, but taken as 0.1 eV. The transitions between bands are smeared by 0.1 eV, and their lifetimes, which would smooth peaks and dips, are left out.", "A reflectance is a flat surface's at normal incidence, and the colour is that of its mirror reflection in daylight. They and ε are means over polarisations. The film is free-standing and has that mean ε, and the sunlight is AM1.5G. The sphere is far smaller than the wavelength, and a value for a range is a mean over photon energy.", "The lowest plasmon is taken as the first energy at which ε₁ rises through zero with an ε₂ under 2, or under 5 if that zero is sharp. The strongest peak of energy loss can lie far higher."], "structure": {"cell": {"a": 7.252}, "sites": [["Rb", "4a", 0, 0, 0]], "relaxed_in": "r²SCAN", "starting_structure": "a calculated one from the Materials Cloud three-dimensional crystals database, as copied in the data set Massive Atomic Diversity"}, "values": {"unscreened_plasma_energy_of_free_electrons_eV": 3.82, "lowest_plasmon_eV": 3.4, "interband_onset_eV": 17.38, "width_of_clear_window_above_plasmon_eV": 13.98, "reflectance_percent": {"450 nm": 67, "550 nm": 78, "633 nm": 86, "650 nm": 87}, "permittivity_at_633_nm": {"ε1": -2.4, "ε2": 0.4}, "interband_ε2": {"0.5 eV": 0.03, "0.75 eV": 0.13, "1 eV": 0.23, "1.25 eV": 0.22, "1.5 eV": 0.19, "2 eV": 0.21, "3 eV": 0.16, "5 eV": 0.05}, "plasmonic_quality_−ε1/ε2_at_633_nm": 5.9, "colour_CIELAB": {"L*": 91, "a*": 1, "b*": 9, "C*": 9}, "sunlight_absorbed_by_an_opaque_piece_percent": 17, "daylight_through_a_10_nm_film_percent": 94, "absorption_of_a_small_sphere_in_water_um2_per_um3": {"400 to 700 nm": 33, "700 to 1350 nm": 72}, "mean_interband_ε2_from_800_to_2500_nm": 0.17}, "measured": ["Measured on Rb (Im-3m): plasma energy 3.65 eV (from optical plasma edge, core polarisation neglected)."], "ground_state": {"method": "r²SCAN", "program": "dft", "energy_above_hull_meV_per_atom": 0, "magnetic_order": "none"}, "notes_on_the_results": {"notes": ["With the transitions between bands, the lowest plasmon lies at 3.40 eV, where the mean ε₁ rises through zero and ε₂, with the free electrons' part, is 0.14.", "Up to 8 eV, the mean ε₂ of the transitions between bands has local peaks of 0.26 at 2.4 eV and 0.32 at 6.6 eV. It first reaches 1 at 17.38 eV. It stays under 1 from the plasmon up to 17.38 eV, which is a clear window of 13.98 eV.", "Between 0.5 and 5 eV, a small sphere of it in water absorbs with its most prominent peak at 1.71 eV, where its cross-section for each volume is 384 μm² per μm³ and ε is −3.5 + 0.48i. The sphere's plasmon needs ε₁ near −3.5 and a small ε₂."]}, "run_times": {"this_property": ["r²SCAN single point with independent-particle optics (1 atom, 9×9×9 k-mesh, 25 empty bands): 13 s on 4 vCPUs (AMD EPYC)."]}}